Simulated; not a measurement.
{"material": "HfGe on CdTe(001)", "family": "metallic compounds on III–V and II–VI semiconductors", "design": {"semiconductor": "CdTe", "face": "(001)", "contact": "HfGe"}, "name": "HfGe on CdTe(001)", "semiconductor": "CdTe", "semiconductor_face": "(001)", "contact": "HfGe", "contact_structure": "FeB type", "contact_space_group": "Pnma", "spin": "none, so any magnetic order is left out", "terminating_element": null, "segregated_element": null, "method": "Periodic cells of alternating semiconductor and contact, each with two interfaces and its own orientation of the contact, which takes the strain. The learned potential PET-MAD chose each cell's endings and arrangement. Our DFT code then relaxed all but the semiconductor's middle in r²SCAN (PAW, 480 eV). A barrier joins r²SCAN's Fermi level to the bulk's HSE06 band edges through the electrostatic potential in that middle, with spin–orbit coupling in the valence edge. It and the interface energy are means of the cell's two interfaces. The interface energy is against the bulk semiconductor and the strained contact, whose strain energy is the learned potential's, at the chemical potentials given, which are in the middle of any range that is left free, and against the pure element for any added atoms. That with no reservoir has each cell at the potentials that favour it least, of those that the two crystals allow. A relaxation has settled once its forces are under 0.12 eV/Å and the next step promises under 0.03 eV, or once they are under 0.35 eV/Å and two steps have gained under 0.03 eV.", "check_against_measurements": {"summary": "This method failed its comparison with measurements on such contacts. Against 47 published barriers of cleanly laid contacts on III–V crystals, nearly all pure metals and two on an antimony-covered face, it was 0.30 eV off (root mean square), and 0.19 eV too low on average. The difference between two contacts on one crystal was 0.22 eV off, which is worse than the 0.17 eV of predicting none, though the difference between two semiconductors under one metal did beat that. These compounds, the ordered alloys and interface energies are unchecked. So these values are this method's, and aren't known to be a real contact's.", "properties": {}}, "notes": ["with one cell, the barrier is that of the arrangement found, and another search could give a different one", "every interface is clean and at 0 K; the search lets the outer 3 to 4 Å of each crystal mix, which for a reactive metal can take up most or all of the contact, as that may be only 11 Å thick", "the search is short and can miss the lowest arrangement, and the barriers have no image lowering or band bending", "the k-mesh is shifted to leave out the zone's centre, so states at a band's very edge aren't sampled; a negative barrier means that the Fermi level lies in the band, and its size is rough", "VASP supplied the band edges' small steps from the k-mesh to the true extrema, and the spin–orbit shift", "the comparison with measurements above has no II–VI crystal; in a separate one, electron barriers on ZnS, ZnTe and CdTe were nearly 0.4 eV too low"], "caution": "Some of these results are doubtful; see the notes after them.", "electron_barrier_eV": 0.64, "hole_barrier_eV": 0.61, "hse06_band_gap_eV": 1.24, "interface_energy_J_per_m2": 0.56, "interface_energy_with_no_reservoir_J_per_m2": 1.5, "values_are": "means over the cells", "cells_without_a_result": 0, "barrier_standard_error_eV": 0.36, "barrier_standard_error_is": "from the difference between a cell's two interfaces", "chemical_potentials_against_the_elements_eV": {"Cd": -0.57, "Te": -0.57, "Hf": -0.69, "Ge": -0.69}, "cells": [{"contact_face": "(011)", "contact_strains_percent": [-0.8, -5.8], "area_angstrom2": 43.0, "formula": "Cd13Ge16Hf20Te17", "electron_barrier_eV": 0.64, "hole_barrier_eV": 0.61, "interface_energy_J_per_m2": 0.56, "rough_electron_barriers_at_the_semiconductors_upper_and_lower_faces_from_the_field_in_its_middle_eV": [0.99, 0.28], "k_mesh": [4, 4, 1], "largest_force_eV_per_angstrom": 0.047, "relaxation_settled": true, "thickest_mixed_layer_angstrom": 0.0, "contact_atoms": 36, "contact_atoms_over_3.6_angstrom_from_the_semiconductors": 27, "structure_from_the_learned_potential": {"lattice_angstrom": [[4.639, 4.639, 0.0], [-4.639, 4.639, 0.0], [-0.982, 3.136, 39.866]], "species": ["Hf", "Hf", "Ge", "Ge", "Ge", "Ge", "Hf", "Hf", "Hf", "Hf", "Te", "Te", "Te", "Cd", "Cd", "Te", "Te", "Cd", "Cd", "Te", "Te", "Cd", "Cd", "Te", "Te", "Cd", "Cd", "Te", "Te", "Cd", "Cd", "Te", "Te", "Cd", "Cd", "Te", "Te", "Cd", "Te", "Te", "Hf", "Hf", "Hf", "Hf", "Ge", "Ge", "Ge", "Ge", "Hf", "Hf", "Hf", "Hf", "Ge", "Ge", "Ge", "Ge", "Hf", "Hf", "Hf", "Hf", "Ge", "Ge", "Ge", "Ge", "Hf", "Hf"], "cartesian_positions_angstrom": [[-2.147, 3.591, -16.494], [0.776, 5.17, -16.474], [-1.874, 6.072, -15.542], [3.325, 5.689, -15.53], [0.422, 7.419, -15.006], [-0.012, 3.098, -14.754], [2.499, 3.648, -14.074], [-3.843, 5.179, -13.808], [-0.504, 5.324, -13.422], [-2.248, 2.306, -13.237], [-0.363, 7.752, -11.936], [1.584, 4.762, -11.547], [-2.102, 4.508, -11.308], [-0.058, 1.701, -11.117], [-0.067, 4.771, -8.952], [0.004, 2.136, -8.25], [0.014, 7.344, -8.188], [-2.38, 2.302, -6.546], [2.397, 2.31, -6.547], [-2.32, 4.639, -4.92], [2.32, 4.639, -4.92], [4.639, 4.639, -3.28], [0.0, 4.639, -3.28], [0.0, 2.32, -1.64], [0.0, 6.959, -1.64], [2.32, 6.959, 0.0], [2.32, 2.32, 0.0], [-2.32, 4.639, 1.64], [2.32, 4.639, 1.64], [4.639, 4.639, 3.28], [0.0, 4.639, 3.28], [0.0, 2.32, 4.92], [0.0, 6.959, 4.92], [2.32, 6.951, 6.592], [2.321, 2.31, 6.578], [2.621, 4.622, 8.231], [-2.636, 4.64, 8.235], [-0.009, 4.616, 8.706], [0.205, 6.813, 11.178], [-0.123, 2.438, 11.181], [-0.548, 4.72, 12.968], [2.441, 6.377, 12.972], [1.079, 1.733, 13.684], [-0.576, 7.969, 13.682], [-2.729, 3.842, 14.415], [1.554, 4.213, 14.429], [3.684, 5.529, 15.194], [-1.384, 5.95, 15.212], [-0.511, 3.404, 16.066], [1.134, 6.416, 16.073], [-3.526, 4.993, 16.841], [2.72, 3.393, 16.839], [-1.018, 5.46, 17.788], [3.182, 5.905, 17.787], [0.701, 2.545, 18.406], [0.268, 7.616, 18.408], [1.157, 5.052, 19.366], [-1.857, 3.435, 19.374], [-1.874, 6.672, 20.104], [-0.236, 0.416, 20.09], [0.635, 7.129, 21.041], [0.22, 2.929, 21.075], [2.392, 4.226, 21.681], [-2.72, 4.645, 21.686], [-1.827, 2.098, 22.613], [-0.205, 5.111, 22.633]]}, "structure_relaxed_in_r2scan": {"lattice_angstrom": [[4.639, 4.639, 0.0], [-4.639, 4.639, 0.0], [-0.98, 3.115, 39.886]], "species": ["Hf", "Hf", "Ge", "Ge", "Ge", "Ge", "Hf", "Hf", "Hf", "Hf", "Te", "Te", "Te", "Cd", "Cd", "Te", "Te", "Cd", "Cd", "Te", "Te", "Cd", "Cd", "Te", "Te", "Cd", "Cd", "Te", "Te", "Cd", "Cd", "Te", "Te", "Cd", "Cd", "Te", "Te", "Cd", "Te", "Te", "Hf", "Hf", "Hf", "Hf", "Ge", "Ge", "Ge", "Ge", "Hf", "Hf", "Hf", "Hf", "Ge", "Ge", "Ge", "Ge", "Hf", "Hf", "Hf", "Hf", "Ge", "Ge", "Ge", "Ge", "Hf", "Hf"], "cartesian_positions_angstrom": [[-2.224, 3.604, -16.506], [0.772, 5.154, -16.488], [-1.868, 6.083, -15.557], [3.272, 5.666, -15.52], [0.392, 7.382, -14.995], [-0.062, 3.128, -14.832], [2.413, 3.635, -14.053], [-3.857, 5.161, -13.906], [-0.541, 5.299, -13.397], [-2.256, 2.306, -13.238], [-0.313, 7.781, -11.984], [1.61, 4.765, -11.524], [-2.079, 4.456, -11.24], [0.054, 1.808, -11.23], [-0.081, 4.764, -8.902], [0.013, 2.121, -8.268], [0.007, 7.345, -8.185], [-2.375, 2.305, -6.553], [2.383, 2.314, -6.55], [-2.32, 4.639, -4.92], [2.32, 4.639, -4.92], [4.639, 4.639, -3.28], [0.0, 4.639, -3.28], [0.0, 2.32, -1.64], [0.0, 6.959, -1.64], [2.32, 6.959, 0.0], [2.32, 2.32, 0.0], [-2.32, 4.639, 1.64], [2.32, 4.639, 1.64], [4.639, 4.639, 3.28], [0.0, 4.639, 3.28], [0.0, 2.32, 4.92], [0.0, 6.959, 4.92], [2.319, 6.941, 6.583], [2.32, 2.306, 6.572], [2.619, 4.614, 8.238], [-2.635, 4.631, 8.232], [-0.01, 4.613, 8.649], [0.221, 6.758, 11.194], [-0.156, 2.462, 11.21], [-0.533, 4.742, 13.032], [2.461, 6.364, 13.024], [1.082, 1.745, 13.678], [-0.544, 7.954, 13.667], [-2.721, 3.837, 14.454], [1.566, 4.196, 14.484], [3.73, 5.522, 15.22], [-1.38, 5.985, 15.246], [-0.494, 3.395, 16.079], [1.135, 6.425, 16.082], [-3.501, 4.989, 16.859], [2.733, 3.409, 16.866], [-0.998, 5.438, 17.8], [3.175, 5.913, 17.798], [0.724, 2.554, 18.427], [0.289, 7.629, 18.43], [1.18, 5.041, 19.373], [-1.864, 3.447, 19.386], [-1.85, 6.643, 20.108], [-0.257, 0.422, 20.104], [0.631, 7.097, 21.062], [0.196, 2.917, 21.068], [2.39, 4.194, 21.689], [-2.722, 4.646, 21.698], [-1.824, 2.057, 22.626], [-0.232, 5.104, 22.634]]}}], "notes_on_the_results": {"notes": ["in cell 1 the two interfaces together are rich in the semiconductor's anions, as the search could choose among a face's endings and add atoms; a real contact with fewer to draw on could have another barrier", "the search could add or remove atoms at the chemical potentials given, as if from a reservoir, and the interface energy includes what that gained; had the two crystals been their only source, with pure elements left over, the same cells would give 1.50 J/m², or less if those elements reacted in turn", "the calculated gap is 0.2 to 0.4 eV narrower than the measured one"]}, "run_times": ["structure search with the learned potential PET-MAD (66 atoms): 386 s on 16 vCPUs (AMD EPYC).", "r²SCAN relaxation in our DFT code (66 atoms): 138 s on 16 vCPUs (AMD EPYC).", "r²SCAN single point in our DFT code (66 atoms): 252 s on 16 vCPUs (AMD EPYC)."]}